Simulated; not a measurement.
{"formula": "Mn15Si26", "space_group": "I-42d", "property": "relaxed structure and ground state", "method": {"name": "r²SCAN+D4", "program": "dft", "in_general": "The crystal is relaxed with density functional theory in a plane-wave PAW code, using r²SCAN+D4, with spin. That is r²SCAN, a meta-GGA functional, with the D4 correction for dispersion forces. DFT starts from a learned potential's guess (PET-MAD or PET-OMat) where that lies near the starting structure, and from the starting structure too where the guess goes far. A few collinear magnetic orders are tried wherever a moment survives, and the relaxation keeps the starting symmetry unless such an order lowers it. All this is at 0 K, for perfectly ordered crystals, without zero-point energy, spin–orbit coupling or a Hubbard U. D4 adds an attraction between pairs of atoms, whose strength goes by their elements, their numbers of neighbours and their estimated charges, and a term for triples. For many elements the pairs' strength can change abruptly with the number of neighbours, which put steps of up to 40 meV per atom in the energies of their measured crystals as we scaled the cells. Such steps turned up with Be, Na, Mg, K, Ca, Cr, Mn, Fe, Co, Ni, Rb, Sr, Tc, Ru, Pd, In, Sn, Cs, Ba, Eu, Re, Os, Tl and Pb, though seldom with some of them. Smaller ones, of up to about 7 meV per atom, also turned up with some of the other elements, most often Mo and W.", "caveats": ["In our tests, without D4, r²SCAN made most magnetic metals' net moments too large, a few by over half. A weak moment can be several times too large, and even a large one may not be real."]}, "notes": ["In our tests, without D4, r²SCAN made most magnetic metals' net moments too large, a few by over half. A weak moment can be several times too large, and even a large one may not be real.", "The dispersion term of r²SCAN+D4 can change abruptly with an atom's number of neighbours. As we scaled measured crystals' cells, this put steps of up to 36 meV per atom in the energies of some with Mn. We didn't check this crystal or its elements' references for such a step. One could make its cell and energy wrong."], "structure": {"cell": {"a": 5.432, "c": 64.092}, "sites": [["Mn", "4a", 0, 0, 0], ["Mn", "8c", 0, 0, 0.0663], ["Mn", "8c", 0, 0, 0.1336], ["Mn", "8c", 0, 0, 0.1989], ["Mn", "8c", 0, 0, 0.2673], ["Mn", "8c", 0, 0, 0.3318], ["Mn", "8c", 0, 0, 0.4011], ["Mn", "8c", 0, 0, 0.4652], ["Si", "8d", 0.3464, 0.25, 0.125], ["Si", "16e", 0.1551, 0.6952, 0.2196], ["Si", "16e", 0.1532, 0.2092, 0.8958], ["Si", "16e", 0.153, 0.7274, 0.4894], ["Si", "16e", 0.1626, 0.1676, 0.433], ["Si", "16e", 0.1571, 0.1834, 0.1647], ["Si", "16e", 0.1592, 0.6744, 0.9511]], "relaxed_in": "r²SCAN+D4", "starting_structure": "a measured one from the Crystallography Open Database", "before_relaxation": {"space_group": "I-42d", "cell": {"a": 5.531, "c": 65.311}, "sites": [["Mn", "4a", 0, 0, 0], ["Mn", "8c", 0, 0, 0.0653], ["Mn", "8c", 0, 0, 0.133], ["Mn", "8c", 0, 0, 0.1996], ["Mn", "8c", 0, 0, 0.2669], ["Mn", "8c", 0, 0, 0.3326], ["Mn", "8c", 0, 0, 0.4013], ["Mn", "8c", 0, 0, 0.4644], ["Si", "8d", 0.3479, 0.25, 0.125], ["Si", "16e", 0.1485, 0.6811, 0.2189], ["Si", "16e", 0.1523, 0.2256, 0.8937], ["Si", "16e", 0.1555, 0.7161, 0.4881], ["Si", "16e", 0.1566, 0.1657, 0.432], ["Si", "16e", 0.1591, 0.1878, 0.1652], ["Si", "16e", 0.1642, 0.6833, 0.952]]}}, "values": {"volume_Å3_per_atom": 11.53, "density_g_per_cm3": 5.46, "formation_energy_eV_per_atom": -0.29, "band_gap_eV": 0.0, "magnetic_order": "ferromagnetic", "net_spin_moment_μB_per_formula_unit": 0.97, "largest_atomic_spin_moment_μB": 0.48}, "measured": ["The calculation began from the structure of COD 2310427 (Knott et al., Acta Crystallographica, 1967)."], "notes_on_the_results": {"notes": ["Relaxed Mn₁₅Si₂₆: space group I-42d, 82 atoms in the primitive cell, 11.53 Å³ per atom, 5.46 g/cm³", "Neighbours: Mn1, Mn3, Mn5, Mn7 and Mn8 have 8 Si at 2.27 to 2.52 Å and 4 Mn at 2.91 to 2.94 Å. Mn2 has 10 Si (4 at 2.26 to 2.27 and 6 at 2.57 to 2.81 Å) and 4 Mn at 2.89 Å. Mn4 and Mn6 have 8 Si at 2.26 to 2.56 Å and 4 Mn at 2.89 to 2.93 Å. Si1 and Si4 have 4 Mn at 2.30 to 2.43 Å and 6 Si at 2.57 to 2.83 Å. Si2 has 5 Mn at 2.28 to 2.67 Å and 4 Si at 2.44 to 2.71 Å. Si3 has 5 Mn (4 at 2.29 to 2.48 and 1 at 2.81 Å) and 7 Si at 2.49 to 2.86 Å. Si5 and Si7 have 5 Mn at 2.26 to 2.57 Å and 5 Si at 2.40 to 2.71 Å. Si6 has 5 Mn at 2.27 to 2.55 Å and 7 Si at 2.41 to 2.91 Å.", "Formation energy: −0.290 eV per atom, from antiferromagnetic δ-Mn (space group Im-3m, not its usual form) and Si (space group Fd-3m).", "Magnetism: undecided, since a doubled cell would be over our limit of 160 atoms, and so no order that alternates from cell to cell was tried. The results here are for the lowest order that was found without doubling the cell, which is ferromagnetic, with a net moment of 0.97 μB per formula unit (μ₀M = 0.024 T). There too, the lowest states are too close to rank with confidence. The moments within atomic spheres, whose radii are about 0.4 of each atom's shortest bond and so grow with it, are Mn1 −0.06, Mn2 0.48, Mn3 −0.13, Mn4 0.22, Mn5 −0.13, Mn6 0.11, Mn8 0.09 μB. DFT often gives a metal weak moments that the real one lacks, so these may not be real.", "This is the lowest state found from 22 collinear starts. On the structure relaxed from parallel spins, rougher runs with fewer k-points give the states these energies in meV per magnetic atom, by the share of pairs that are opposed: parallel, 0; all of Mn3–Mn3 at 2.93 Å and all of Mn2–Mn5 at 4.15 Å, +1.9; this order, +2.4. With each relaxed and with the full k-points, the best other state lies 1.8 meV per magnetic atom higher. The list leaves out further states, from +4.4 up. The atoms that count as magnetic here are 13% of the Mn.", "Band gap (r²SCAN+D4): none, so it is a metal. Its Fermi level lies about 0.2 eV below a gap of about 0.8 eV, with 2 holes between them for every 82 atoms. The density of states at the Fermi level, averaged over about 0.1 eV, is 0.31 per eV per atom. Its spin polarisation is 93%, in favour of the minority spin. It is a half-metal: the majority spin has a gap of 1.09 eV, with the Fermi level 0.11 eV above the gap's lower edge. But the average reaches an edge of that gap, so the polarisation isn't a half-metal's 100% in the other spin, and the crystal may only be near one."]}, "run_times": {"this_calculation": ["The learned potential PET-OMat, first guess at the structure, which DFT may not use (82 atoms): 13 s on 4 vCPUs (AMD EPYC).", "r²SCAN+D4 single point, with its SCF unconverged, 5 runs (82 atoms, spin-polarised): from 16 min to 33 min (both of those: 49 k-points, light settings) on 16 vCPUs, summing to 2.1 h.", "r²SCAN+D4 single point, 6 runs (82 atoms, spin-polarised): from 17 min to 62 min (both of those: 49 k-points, light settings) on 32 vCPUs, summing to 3.1 h.", "r²SCAN+D4 relaxation, 4 runs (82 atoms, 49 k-points): from 98 s (5 steps) to 31 min (spin-polarised, 8 steps) on 16 vCPUs, summing to 51 min.", "r²SCAN+D4 single point, 21 runs (82 atoms): from 57 s (49 k-points, light settings) to 16 min (121 k-points, spin-polarised) on 16 vCPUs, summing to 2.0 h.", "r²SCAN+D4 single point with band energies, 2 runs (82 atoms, 121 k-points, spin-polarised): 11 min (bands at 55 k-points) and 12 min (bands at 28 k-points) on 16 vCPUs (Intel Xeon).", "Together these used 183 vCPU-hours."]}}